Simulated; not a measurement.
{"formula": "Ba2Fe2O5", "space_group": "P4/mmm", "property": "altermagnetism and spin splitting", "method": {"name": "r²SCAN+U (U = 2.5 eV on Fe)", "program": "dft", "known_error": "Its classing of a given order agreed with a second analysis for all 137 antiferromagnets in our tests, so it is as sure as the calculated order and structure."}, "notes": ["The remaining notes are on the crystal's structure and ground state.", "In our tests on oxides, the gap in r²SCAN with a U missed measured ones by 0.5 eV on average, and was about as often too wide as too narrow.", "r²SCAN+U can choose the wrong magnetic order, or give one to a crystal that really has none."], "caution": "The crystal's structure or ground state is in some doubt; see the notes after the results.", "values": {"is_altermagnet": false, "largest_spin_moment_within_a_sphere_μB": 3.72}, "measured": ["Measured on BaFeO2.5 (monoclinic vacancy-ordered perovskite, P21/c): ordered moment 4.2 μB (for Fe, 300 K, neutron powder diffraction).", "Measured on BaFeO2.5 (monoclinic vacancy-ordered perovskite, P21/c): ordered moment 3.8 μB (for Fe, 300 K, neutron powder diffraction)."], "structure": {"cell": {"a": 3.983, "c": 8.133}, "sites": [["Ba", "1a", 0, 0, 0], ["Ba", "1b", 0, 0, 0.5], ["Fe", "2h", 0.5, 0.5, 0.2322], ["O", "1c", 0.5, 0.5, 0], ["O", "4i", 0, 0.5, 0.2706]], "relaxed_in": "r²SCAN+U (U = 2.5 eV on Fe)", "starting_structure": "a calculated one from the Materials Project"}, "ground_state": {"method": "r²SCAN+U", "program": "dft", "energy_above_hull_meV_per_atom": 44, "magnetic_order": "antiferromagnetic"}, "notes_on_the_results": {"notes": ["In the calculated order, spins are opposed in all of the Fe–Fe pairs at 3.78 Å and in all at 3.98 Å. The real crystal's pattern can be another.", "It isn't an altermagnet, since a translation takes one spin's atoms to the other's, which makes the two spins' bands the same at every k-point. None of the orders that were searched is one.", "The remaining notes are on the crystal's structure and ground state.", "The crystal lies 44 meV per atom above another structure of this formula, one from the Materials Project in space group P2_1/c."]}}